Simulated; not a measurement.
{"formula": "NaZnAsS3", "space_group": "P2_1/m", "property": "band gap", "method": {"name": "HSE06, without phonons or spin–orbit coupling, but for the values that name the coupling", "program": "dft", "known_error": "In our tests on 150 semiconductors to which it gave 1 to 4 eV, HSE06 missed the measured gap by 0.3 eV on average, and was up to about 1 eV too narrow in ionic ones."}, "notes": ["HSE06's band edges were sought on its k-mesh, at points where the ground state's bands lie at or near their edges, and where its own levels pointed to a narrower gap. So a place that symmetry doesn't fix is usually taken from those bands, and is only rough.", "Coordinates of k are in the reciprocal axes of the conventional cell."], "caution": "The crystal's structure or ground state is in some doubt; see the notes after the results.", "values": {"band_gap_eV": 2.0, "gap_type": "indirect", "valence_top_at": "near k = (0, 0.12, 0.5)", "conduction_bottom_at": "zone-boundary point k = (0, 0, 0.5)", "least_direct_gap_eV": 2.15, "least_direct_gap_at": "zone-boundary point k = (0, 0, 0.5)", "band_gap_with_spin_orbit_eV": 1.99}, "structure": {"cell": {"a": 7.082, "b": 3.738, "c": 9.897, "beta": 103.09}, "sites": [["Na", "2e", 0.1248, 0.25, 0.1735], ["Zn", "2e", 0.8508, 0.25, 0.416], ["As", "2e", 0.4263, 0.25, 0.8393], ["S", "2e", 0.521, 0.25, 0.3145], ["S", "2e", 0.7167, 0.25, 0.9862], ["S", "2e", 0.9919, 0.25, 0.6546]], "relaxed_in": "r²SCAN+rVV10", "starting_structure": "a calculated one from the Alexandria database"}, "ground_state": {"method": "r²SCAN+rVV10", "program": "dft", "energy_above_hull_meV_per_atom": 103, "band_gap_eV": 1.5, "magnetic_order": "none"}, "notes_on_the_results": {"notes": ["At their nearest, the two edges' k-points lie 0.21 Å⁻¹ apart.", "The gap with spin–orbit coupling is HSE06's, less the 0.01 eV that the coupling takes from the gap in r²SCAN on this structure.", "The remaining notes are on the crystal's structure and ground state.", "The crystal's relaxation moved far from the starting structure.", "The crystal's strongest bonds, judged by their lengths, formed layers before its relaxation, and now form a three-dimensional network."]}, "run_times": {"this_property": ["HSE06 single point with band energies (12 atoms, 36 k-points, bands at 4 k-points): 34 s on 16 vCPUs (Intel Xeon).", "r²SCAN single point, 2 runs (12 atoms): 11 s (36 k-points) and 24 s (144 k-points) on 4 vCPUs (Intel Xeon).", "r²SCAN single point with band energies (12 atoms, 36 k-points, bands at 85 k-points): 16 s on 16 vCPUs (Intel Xeon).", "r²SCAN single point with band energies (12 atoms, 36 k-points, bands at 48 k-points): 11 s on 4 vCPUs (Intel Xeon).", "r²SCAN+SOC single point with band energies (12 atoms, 36 k-points, with a search for the band edges over many further k-points): 15 s on 16 vCPUs (Intel Xeon).", "Together these used 20 vCPU-minutes.", "Of these, the runs added for a study of the band edges with spin–orbit coupling (methods run: r²SCAN, r²SCAN+SOC) used 11 vCPU-minutes.", "A calculation may also rest on runs that weren't added for it."]}}